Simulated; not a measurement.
{"formula": "Rb2AgCaI5", "space_group": "Cmc2_1", "property": "Bader charges", "method": {"name": "r²SCAN+rVV10, with Bader's analysis of the density", "program": "our DFT code", "known_error": "In our tests on over 100 crystals, our DFT code's and VASP's mean charges of an element differed by 0.01 e in the median, and by about 0.3 e at most, in perchlorates, where our DFT code's match a calculation with all the electrons."}, "notes": ["Sites are numbered by element in the order of the structure's list, and are given only where an element's atoms differ by 0.05 e or more.", "A Bader charge is not an oxidation state: in a salt it's usually smaller, and in an alloy it also counts how the atoms share the space.", "Our own script averages the atoms' charges, and gives any maximum of the density on a bond between two like atoms of a non-metal or metalloid to those atoms.", "The values leave out spin–orbit coupling.", "The remaining notes are on the crystal's structure and ground state.", "r²SCAN+rVV10 puts Cu's and Ag's filled d levels too high, so such a compound's gap is typically 1 to 2 eV too narrow, and can close.", "With spin–orbit coupling a gap in r²SCAN+rVV10 is usually too narrow, so it needn't be nearer the real one than the gap without."], "caution": "The crystal's structure or ground state is in some doubt; see the notes after the results.", "values": {"mean_charges_e": {"Rb": 0.83, "Ag": 0.29, "Ca": 1.53, "I": -0.7}, "charges_of_unlike_sites_e": {"I1": -0.53, "I2": -0.79, "I3": -0.74, "I4": -0.79, "I5": -0.63}, "mean_basin_volumes_Å3": {"Rb": 29.2, "Ag": 25.0, "Ca": 14.9, "I": 51.9}}, "structure": {"cell": {"a": 4.697, "b": 20.585, "c": 14.81}, "sites": [["Rb", "4a", 0, 0.1176, 0], ["Rb", "4a", 0, 0.1238, 0.3655], ["Ag", "4a", 0, 0.4468, 0.2611], ["Ca", "4a", 0, 0.1994, 0.6729], ["I", "4a", 0, 0.0473, 0.6569], ["I", "4a", 0, 0.2964, 0.0305], ["I", "4a", 0, 0.3046, 0.3198], ["I", "4a", 0, 0.3493, 0.6821], ["I", "4a", 0, 0.5029, 0.4301]], "relaxed_in": "r²SCAN+rVV10", "starting_structure": "a calculated one from the Alexandria database"}, "ground_state": {"method": "r²SCAN+rVV10", "program": "our DFT code", "energy_above_hull_meV_per_atom": 2, "magnetic_order": "none"}, "notes_on_the_results": {"notes": ["The remaining notes are on the crystal's structure and ground state.", "The ground state's band edges weren't searched for again with spin–orbit coupling, so its gap with that may be too wide."]}, "run_times": {"this_property": ["Our DFT code, r²SCAN+rVV10 single point with Bader charges (18 atoms, 81 k-points): 56 s on 16 vCPUs (Intel Xeon)."]}}